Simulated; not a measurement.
{"formula": "PaCuGeO", "space_group": "P4/nmm", "property": "Bader charges", "method": {"name": "r²SCAN, with Bader's analysis of the density", "program": "our DFT code", "known_error": "In our tests on over 100 crystals, our DFT code's and VASP's mean charges of an element differed by 0.01 e in the median, and by about 0.3 e at most, in perchlorates, where our DFT code's match a calculation with all the electrons."}, "notes": ["A Bader charge is not an oxidation state: in a salt it's usually smaller, and in an alloy it also counts how the atoms share the space.", "Our own script averages the atoms' charges, and gives any maximum of the density on a bond between two like atoms of a non-metal or metalloid to those atoms.", "Electrons between the atoms, as in an electride, count as an atom's unless the density has a maximum there.", "The values leave out spin–orbit coupling.", "The remaining notes are on the crystal's structure and ground state.", "Few compounds of Pa have been made, so a missing competing phase is likelier than usual.", "DFT can miss strong correlation in the 5f bands of protactinium, so the real states at the Fermi level may be quite different.", "r²SCAN puts Cu's and Ag's filled d levels too high, so such a compound's gap is typically 0.6 to 1.1 eV too narrow, and can close."], "structure": {"origin_choice": 2, "cell": {"a": 3.884, "c": 8.132}, "sites": [["Pa", "2c", 0.25, 0.25, 0.3364], ["Cu", "2a", 0.75, 0.25, 0], ["Ge", "2c", 0.25, 0.25, 0.8215], ["O", "2b", 0.75, 0.25, 0.5]], "relaxed_in": "r²SCAN", "starting_structure": "a calculated one from the Alexandria database"}, "values": {"mean_charges_e": {"Pa": 2.24, "Cu": -0.12, "Ge": -0.81, "O": -1.31}, "mean_basin_volumes_Å3": {"Pa": 18.1, "Cu": 13.2, "Ge": 19.3, "O": 10.8}}, "ground_state": {"method": "r²SCAN", "program": "our DFT code", "energy_above_hull_meV_per_atom": 0, "magnetic_order": "none"}, "run_times": {"this_property": ["Our DFT code, r²SCAN single point with Bader charges (8 atoms, 726 k-points): 55 s on 4 vCPUs (Intel Xeon)."]}}